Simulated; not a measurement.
{"formula": "La4Pd12Al", "space_group": "Im-3m", "property": "electric field gradients and quadrupole couplings", "method": {"name": "r²SCAN", "program": "our DFT code", "known_error": "In our tests on 74 crystals, 83 quadrupole couplings of various elements lay typically 10% from the measured ones, and within 25% four times in five, though small ones can be far off."}, "notes": ["The gradients are for atoms at rest. Vzz is the tensor's principal value of largest size. A coupling is the size of eQVzz/h, for the isotope's tabulated quadrupole moment Q (Stone, IAEA, INDC(NDS)-0833, 2021). A site's number counts its element's sites in the structure's order."], "caution": "Some of these results are doubtful; see the notes after them.", "values": {"sites": {"La": {"Vzz_1e21_V_per_m2": -4.42, "asymmetry": 0.0, "Vzz_axis": "along ⟨111⟩", "isotope": "139La", "quadrupole_coupling_size_MHz": 22.0, "highest_NQR_line_MHz": 4.72}, "Pd1": {"Vzz_1e21_V_per_m2": -10.7, "asymmetry": 0.0, "isotope": "105Pd", "quadrupole_coupling_size_MHz": 170, "highest_NQR_line_MHz": 51.1}, "Pd2": {"Vzz_1e21_V_per_m2": -6.38, "asymmetry": 0.0, "isotope": "105Pd", "quadrupole_coupling_size_MHz": 102, "highest_NQR_line_MHz": 30.5}, "Al": {"Vzz_1e21_V_per_m2": 0.0}}}, "structure": {"cell": {"a": 8.597}, "sites": [["La", "8c", 0.25, 0.25, 0.25], ["Pd", "12d", 0.25, 0, 0.5], ["Pd", "12e", 0.2871, 0, 0], ["Al", "2a", 0, 0, 0]], "relaxed_in": "r²SCAN", "starting_structure": "a guess, made by putting other elements into another crystal's structure, and relaxing or resizing it with learned potentials"}, "ground_state": {"method": "r²SCAN", "program": "our DFT code", "energy_above_hull_meV_per_atom": 0, "magnetic_order": "none"}, "notes_on_the_results": {"notes": ["Among the atoms of La, Vzz lies along 4 different directions.", "The gradient at Pd1 and Pd2 is what is left of large parts that cancel. In our repeats of gradients over 0.3 × 10²¹ V/m² that passed our other checks, our DFT code's and VASP's sizes differed by over a quarter at 3 of 36 sites of Pd and 12 of 55 of Pt.", "At Pd1 and Pd2, a coarser mesh of k-points may change the gradient by up to a quarter, or by 0.04 × 10²¹ V/m² where it is small."]}, "run_times": {"this_property": ["Our DFT code, r²SCAN single point with electric field gradients (17 atoms, 9×9×9 k-mesh): 11 s on 16 vCPUs (AMD EPYC).", "Our DFT code, r²SCAN single point with electric field gradients (17 atoms, 7×7×7 k-mesh): 20 s on 4 vCPUs (AMD EPYC).", "Together these used 4.3 vCPU-minutes."]}}